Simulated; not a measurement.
{"formula": "Sc4In3Ge", "space_group": "Pmm2", "property": "electric field gradients and quadrupole couplings", "method": {"name": "r²SCAN", "program": "dft", "known_error": "In our tests on 74 crystals, 83 quadrupole couplings of various elements lay typically 10% from the measured ones, and within 25% four times in five, though small ones can be far off."}, "notes": ["The gradients are for atoms at rest. Vzz is the tensor's principal value of largest size. A coupling is the size of eQVzz/h, for the isotope's tabulated quadrupole moment Q (Stone, IAEA, INDC(NDS)-0833, 2021). A site's number counts its element's sites in the structure's order.", "Spin–orbit coupling is left out, which can move the gradients at and beside In. In our tests it moved some heavy elements' by next to nothing, and Bi's in Bi₂Se₃ by over half."], "caution": "Some of these results are doubtful; see the notes after them.", "structure": {"cell": {"a": 4.046, "b": 4.253, "c": 10.652}, "sites": [["Sc", "1a", 0, 0, 0], ["Sc", "1b", 0, 0.5, 0.497], ["Sc", "1c", 0.5, 0, 0.2579], ["Sc", "1d", 0.5, 0.5, 0.7778], ["In", "1a", 0, 0, 0.7257], ["In", "1b", 0, 0.5, 0.2178], ["In", "1c", 0.5, 0, 0.5385], ["Ge", "1d", 0.5, 0.5, 0.0409]], "relaxed_in": "r²SCAN", "starting_structure": "a guess, made by putting other elements into a known structure and scaling its cell"}, "values": {"sites": {"Sc1": {"Vzz_1e21_V_per_m2": -1.87, "asymmetry": 0.07, "isotope": "45Sc", "quadrupole_coupling_size_MHz": 9.93, "highest_NQR_line_MHz": 2.13}, "Sc2": {"Vzz_1e21_V_per_m2": -0.58, "asymmetry": 0.33, "isotope": "45Sc", "quadrupole_coupling_size_MHz": 3.11, "highest_NQR_line_MHz": 0.659}, "Sc3": {"Vzz_1e21_V_per_m2": 0.77, "asymmetry": 0.91, "isotope": "45Sc", "quadrupole_coupling_size_MHz": 4.1, "highest_NQR_line_MHz": 0.8}, "Sc4": {"Vzz_1e21_V_per_m2": 0.52, "asymmetry": 0.29, "isotope": "45Sc", "quadrupole_coupling_size_MHz": 2.74, "highest_NQR_line_MHz": 0.583}, "In1": {"Vzz_1e21_V_per_m2": 6.16, "asymmetry": 0.99, "isotope": "115In", "quadrupole_coupling_size_MHz": 115, "highest_NQR_line_MHz": 17.5}, "In2": {"Vzz_1e21_V_per_m2": -10.5, "asymmetry": 0.71, "Vzz_axis": "along b", "isotope": "115In", "quadrupole_coupling_size_MHz": 197, "highest_NQR_line_MHz": 31.4}, "In3": {"Vzz_1e21_V_per_m2": -6.23, "asymmetry": 0.6, "Vzz_axis": "along b", "isotope": "115In", "quadrupole_coupling_size_MHz": 116, "highest_NQR_line_MHz": 18.8}, "Ge": {"Vzz_1e21_V_per_m2": -4.15, "asymmetry": 0.18, "isotope": "73Ge", "quadrupole_coupling_size_MHz": 19.6, "highest_NQR_line_MHz": 3.27}}}, "ground_state": {"method": "r²SCAN", "program": "dft", "energy_above_hull_meV_per_atom": 123, "magnetic_order": "none"}, "notes_on_the_results": {"notes": ["By Löwdin's projections, In1's p orbital along the axis of Vzz holds 0.79 electrons, and the two across it 0.96 each on average; In2's p orbital along the axis of Vzz holds 1.01 electrons, and the two across it 0.79 each on average; In3's p orbital along the axis of Vzz holds 0.99 electrons, and the two across it 0.84 each on average. These counts move charge from anions to cations, so they compare only between sites with like neighbours, and to about 0.03 electron. In our tests such counts followed large changes of a gradient, but not always those of about 10%.", "At Sc1, Sc2, Sc3, Sc4 and Ge, a coarser mesh of k-points may change the gradient by up to a quarter, or by 0.04 × 10²¹ V/m² where it is small.", "Where the asymmetry is near 1, Vzz's sign and axis say little."]}, "run_times": {"this_property": ["r²SCAN single point with electric field gradients, 2 runs (8 atoms): 20 s (1,040 k-points) and 34 s (2,160 k-points) on 16 vCPUs (AMD EPYC).", "r²SCAN single point (8 atoms, 486 k-points): 52 s on 4 vCPUs (AMD EPYC).", "Together these used 18 vCPU-minutes."]}}